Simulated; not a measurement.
{"title": "Co-reactant's ligand exchange, on hydroxylated α-Al₂O₃(0001), with 15.3 bridging OH per nm²: first AlBr₃ monomer binds at O–H and loses Br as HBr; and in this step H₂O replaces the grafted group's Br with OH, releasing HBr", "sort": "co-reactant's ligand exchange", "process": "Steps of this sort occur in a co-reactant's half-cycle of atomic layer deposition. These molecules and this surface are one of many combinations that were calculated for comparison, and need not be a working process.", "equation": "O–AlBr₂* + H₂O → O–AlBr(OH)* + HBr", "notation": "A star marks what is bound to the surface. The atoms before a grafted atom count the surface's hydrogens that its ligands have taken, and it may be bonded to more.", "surface": "hydroxylated α-Al₂O₃(0001), with 15.3 bridging OH per nm², carrying the product of O–H* + AlBr₃ → O–AlBr₂* + HBr. Its Al atom is bonded to one O and two OH of the face's own", "molecules": ["AlBr₃, aluminium tribromide", "H₂O, water", "HBr, hydrogen bromide"], "series": [{"series": "on several surfaces: first AlBr₃ monomer binds at X–H and loses Br as HBr; and in this step H₂O replaces the grafted group's Br with OH, releasing HBr", "what_changes": "the surface", "here": "hydroxylated α-Al₂O₃(0001), with 15.3 bridging OH per nm²"}, {"series": "on hydroxylated α-Al₂O₃(0001), with 15.3 bridging OH per nm²: first AlL₃ binds at O–H and loses L as HL; and in this step H₂O replaces the grafted group's L with OH, releasing HL", "what_changes": "the ligand L", "here": "Br"}], "method": {"slab": "The slab was cut from the bulk crystal, with 4 Al–O₃–Al layers, of which the lowest is held. Each outer Al was replaced by three H. Its back is bare and relaxed. The cell has r²SCAN+rVV10's own lattice constants. For this record DFT relaxed all but the 35 held atoms of the slab's 156 (Al₅₀H₂₀O₈₄Br₂), in a periodic cell of 12.58 by 12.58 Å at 120° (1.37 nm²) that is 22.5 Å high.", "dft": "Plane-wave PAW DFT in our DFT code, with a cutoff of 540 eV (around which the plane waves fade out), the Γ point alone, Gaussian smearing of 0.01 eV and a dipole correction. Each gas is one molecule in a box, at the same cutoff. Structures were converged on r²SCAN+rVV10's own forces, to 0.03 eV/Å unless a doubt says otherwise, by our optimiser, in which a learned potential only chooses the next point. Each energy is then a single point with a search for lower electronic states, magnetic ones included. The values in HSE06-D3(BJ), rev-vdW-DF2, RPBE and ωB97M-V are such single points on r²SCAN+rVV10's structures, and not those methods' own minima or saddles. RPBE has no dispersion term, so can put a state that dispersion binds, as it does a large adsorbed molecule, far too high.", "search": "Paths were searched with the potential PET-MAD (PET-MAD-S 1.6, learned from r²SCAN without spin), with D3(BJ) added. From 8 choices of reacting atoms it relaxed 237 poses with the bonds half made, tried to climb from 40 of them to saddles, and drove the bonds from 20 other starts, and found 20 paths, repeats included. The choices were of these sorts: at the grafted Al, with the molecule's hydrogen going straight to the Br; at the grafted Al, with the molecule's proton passed on by an OH bonded to two Al; at the grafted Al, with the molecule's proton passed on by an OH bonded to three Al. A second learned potential made 140 further searches for saddles and relaxed 200 poses of the adsorbed gas. The path that is given began as the second potential's proposal. 7 of the lowest paths were then tried in DFT. The record gives one that runs downhill from the gas if there is one, and otherwise the lowest, preferring those without side reactions. Each saddle has a negative curvature in DFT, and was followed down on both sides. A lower path, or another reaction altogether, may exist. Any barrier between the gas and the path's start wasn't searched for in DFT.", "zero_point_terms": "They are harmonic, from the vibrations of 11 atoms at and around the reacting bonds, with all the others held. Each is for r²SCAN+rVV10's own states, and needn't suit a method whose value is between others. ", "warnings": "The optimiser's points go through the program's interface for dynamics, which can warn of a trajectory's energy whenever the search jumps to an unrelated structure. A real change of electronic state at a given structure shows against its single point, and is then listed as a doubt."}, "known_errors": ["This sort of step missed our check against measurements. Against 4 measured apparent activation energies, of silanes with silica's OH and of water with Al–CH₃, with zero-point terms added, r²SCAN+rVV10 was off by 0.27 eV on average (31% of their mean size), and too low in 2. On the same structures the error was 0.26 eV (30%) in HSE06-D3(BJ), 0.28 eV (33%) in rev-vdW-DF2, 0.48 eV (56%) in RPBE. Of 5 differences over 0.3 eV between those cases, r²SCAN+rVV10 had the right sign in 3, and was off by 0.45 eV (55%) on average. One reference was measured in supercritical CO₂, and one is our slope through two measured rates. No barrier of a metal precursor, or on a nitride, was checked. As a rough test of energies, one molecule's ligand exchanges in r²SCAN+rVV10 released this share of a whole cycle's measured heat, which includes the film's condensation: 72% for Al₂O₃.", "In 97 random steps of this kind, searched with one potential, a second search with twice the tries found a path more than 0.1 eV lower, or one with no barrier, in 16, where barriers averaged 0.9 eV. Three slower ones hadn't ended, and neither search can find a mechanism that wasn't among its routes.", "On our structures, mostly of non-metals, VASP's single points repeated 133 of r²SCAN+rVV10's barriers to 0.008 eV on average (1% of their mean size), and 159 reaction energies to 0.012 eV (1%). A finer k-mesh moved such values by under 0.01 eV on average (under 1%), and by 0.17 eV at most.", "Energies are electronic ones, extrapolated to no smearing, with no zero-point, thermal or entropy terms and no spin–orbit coupling. They hold for this slab and coverage, and the slab's size wasn't varied for this case."], "doubts": ["Some of these results are doubtful; see the notes after them."], "reacting_bonds": {"site_and_mechanism": "at the grafted Al, with the molecule's hydrogen going straight to the Br", "bonds_to_form": ["H158–Br156", "Al154–O157"], "bonds_to_break": ["O157–H158"], "bonds_free_to_break_or_stay": ["Al154–Br156"]}, "outcome": "Two saddles were found on the path. The path's largest rise is from intermediate 2 to the products apart.", "values": [{"quantity": "barrier", "definition": "The energy of saddle 2 less that of intermediate 2. It's the path's largest rise from a minimum to a later saddle.", "eV": {"r²SCAN+rVV10": 0.61, "HSE06-D3(BJ)": 0.66, "rev-vdW-DF2": 0.49, "RPBE": 0.36, "ωB97M-V": 0.55}, "agreement": "The slab's 4 methods with dispersion span 0.17 eV, or 28% of r²SCAN+rVV10's value.", "zero_point_term_to_add_eV": {"r²SCAN+rVV10": -0.11}}, {"quantity": "saddle's energy from the gas", "definition": "The energy of saddle 2 less that of the reactants apart. It's negative where the saddle lies below the gas's level.", "eV": {"r²SCAN+rVV10": -0.22, "HSE06-D3(BJ)": -0.09, "rev-vdW-DF2": -0.2, "RPBE": 0.11, "ωB97M-V": -0.19}, "agreement": "The slab's 4 methods with dispersion agree on the sign, and span 0.13 eV, or 59% of r²SCAN+rVV10's value. RPBE, without dispersion, has the opposite sign to r²SCAN+rVV10.", "zero_point_term_to_add_eV": {"r²SCAN+rVV10": -0.02}}, {"quantity": "reverse barrier", "definition": "The energy of saddle 1 less that of intermediate 2. It's the largest such rise on the way back from the path's end.", "eV": {"r²SCAN+rVV10": 0.32, "HSE06-D3(BJ)": 0.33, "rev-vdW-DF2": 0.28, "RPBE": 0.24, "ωB97M-V": 0.3}, "agreement": "The slab's 4 methods with dispersion span 0.05 eV, or 16% of r²SCAN+rVV10's value.", "zero_point_term_to_add_eV": {"r²SCAN+rVV10": 0.0}}, {"quantity": "largest rise", "definition": "Each method's own largest rise from one state to a later one, between the reactants and the products, among the states that it calculated. In r²SCAN+rVV10 it's from intermediate 2 to the products apart.", "eV": {"r²SCAN+rVV10": 1.04, "HSE06-D3(BJ)": 1.12, "rev-vdW-DF2": 0.89, "RPBE": 0.43, "ωB97M-V": 0.96}, "agreement": "The slab's 4 methods with dispersion span 0.23 eV, or 22% of r²SCAN+rVV10's value.", "zero_point_term_to_add_eV": {"r²SCAN+rVV10": -0.14}}, {"quantity": "adsorption energy", "definition": "The energy of intermediate 2 less that of the reactants apart. It's negative where the gas binds. The value includes a change of the surface's own, in which Al154–Br156 parted. Only places near the reacting sites were searched.", "eV": {"r²SCAN+rVV10": -0.84, "HSE06-D3(BJ)": -0.75, "rev-vdW-DF2": -0.69, "RPBE": -0.25, "ωB97M-V": -0.74}, "agreement": "The slab's 4 methods with dispersion agree on the sign, and span 0.15 eV, or 18% of r²SCAN+rVV10's value. RPBE, without dispersion, has the same sign as r²SCAN+rVV10.", "zero_point_term_to_add_eV": {"r²SCAN+rVV10": 0.09}}, {"quantity": "reaction energy", "definition": "The energy of the products apart less that of the reactants apart. It's negative where the step releases energy. The surface after was relaxed from this path's end, and may not be in its lowest form.", "eV": {"r²SCAN+rVV10": 0.2, "HSE06-D3(BJ)": 0.37, "rev-vdW-DF2": 0.19, "RPBE": 0.18, "ωB97M-V": 0.22}, "agreement": "The slab's 4 methods with dispersion agree on the sign, and span 0.18 eV, or 90% of r²SCAN+rVV10's value. RPBE, without dispersion, has the same sign as r²SCAN+rVV10.", "zero_point_term_to_add_eV": {"r²SCAN+rVV10": -0.04}}, {"quantity": "reaction energy before anything leaves, with further reactions", "definition": "The energy of the path's end less that of the reactants apart. It isn't that of the equation as written, since other bonds have changed too (in the path's end, O130–H158 formed, and Br156–H158 parted).", "eV": {"r²SCAN+rVV10": -0.52, "HSE06-D3(BJ)": -0.4, "rev-vdW-DF2": -0.45, "RPBE": 0.03, "ωB97M-V": -0.36}, "agreement": "The slab's 4 methods with dispersion agree on the sign, and span 0.16 eV, or 31% of r²SCAN+rVV10's value.", "zero_point_term_to_add_eV": {"r²SCAN+rVV10": 0.06}}, {"quantity": "desorption energy of what leaves, with further reactions", "definition": "The energy of the products apart less that of the path's end. It includes the surface's relaxation afterwards, and no barrier to it was searched for. It isn't that of the equation as written, since other bonds have changed too (in the path's end, O130–H158 formed, and Br156–H158 parted).", "eV": {"r²SCAN+rVV10": 0.72, "HSE06-D3(BJ)": 0.77, "rev-vdW-DF2": 0.64, "RPBE": 0.15, "ωB97M-V": 0.58}, "agreement": "The slab's 4 methods with dispersion agree on the sign, and span 0.19 eV, or 26% of r²SCAN+rVV10's value. RPBE, without dispersion, has the same sign as r²SCAN+rVV10.", "zero_point_term_to_add_eV": {"r²SCAN+rVV10": -0.1}}], "rate_constants": {"about": "log₁₀ of rates in s⁻¹ over one saddle at one site, by harmonic transition-state theory. Each takes its method's energies, and r²SCAN+rVV10's quantum vibrations of the atoms that the zero-point terms cover, with those under 50 cm⁻¹ raised to that. The spread is that of the methods with dispersion. It isn't the whole error, since tunnelling, other paths, anharmonic motion and the other atoms' entropy are left out. None is given where a barrier is too low for the theory, or from a molecule that the method binds by under 3kT. They haven't been checked against measurements, and aren't rates of growth or etching.", "tables": [{"of": "From the gas over saddle 2. It's for a free site and an ideal gas at 1 Torr, and holds while adsorbed molecules mostly desorb again. None is given where they would mostly fill the site. The products lie above this saddle, so the whole step can be far slower.", "rates": [{"celsius": 100, "log10_per_second": {"r²SCAN+rVV10": null, "HSE06-D3(BJ)": 4.4, "rev-vdW-DF2": null, "RPBE": 1.6, "ωB97M-V": null}}, {"celsius": 200, "log10_per_second": {"r²SCAN+rVV10": null, "HSE06-D3(BJ)": 4.0, "rev-vdW-DF2": null, "RPBE": 1.9, "ωB97M-V": 5.0}}, {"celsius": 300, "log10_per_second": {"r²SCAN+rVV10": 5.0, "HSE06-D3(BJ)": 3.9, "rev-vdW-DF2": 4.8, "RPBE": 2.1, "ωB97M-V": 4.7}, "spread_in_decades": 1.1}, {"celsius": 400, "log10_per_second": {"r²SCAN+rVV10": 4.8, "HSE06-D3(BJ)": 3.8, "rev-vdW-DF2": 4.6, "RPBE": 2.3, "ωB97M-V": 4.5}, "spread_in_decades": 1.0}]}, {"of": "From intermediate 2 over saddle 2. The molecule can desorb instead, so this doesn't rank gases by how readily they react. The products lie above this saddle, so the whole step can be far slower.", "rates": [{"celsius": 100, "log10_per_second": {"r²SCAN+rVV10": 6.4, "HSE06-D3(BJ)": 5.8, "rev-vdW-DF2": 8.0, "RPBE": 9.8, "ωB97M-V": 7.2}, "spread_in_decades": 2.2}, {"celsius": 200, "log10_per_second": {"r²SCAN+rVV10": 7.9, "HSE06-D3(BJ)": 7.5, "rev-vdW-DF2": 9.2, "RPBE": 10.6, "ωB97M-V": 8.6}, "spread_in_decades": 1.7}, {"celsius": 300, "log10_per_second": {"r²SCAN+rVV10": 9.0, "HSE06-D3(BJ)": 8.6, "rev-vdW-DF2": 10.0, "RPBE": 11.2, "ωB97M-V": 9.5}, "spread_in_decades": 1.4}, {"celsius": 400, "log10_per_second": {"r²SCAN+rVV10": 9.7, "HSE06-D3(BJ)": 9.4, "rev-vdW-DF2": 10.6, "RPBE": null, "ωB97M-V": 10.1}, "spread_in_decades": 1.2}]}, {"of": "Backwards from intermediate 2 over saddle 1. The molecule can desorb instead, so this doesn't rank gases by how readily they react.", "rates": [{"celsius": 100, "log10_per_second": {"r²SCAN+rVV10": 8.0, "HSE06-D3(BJ)": 7.8, "rev-vdW-DF2": 8.6, "RPBE": 9.1, "ωB97M-V": 8.3}, "spread_in_decades": 0.8}, {"celsius": 200, "log10_per_second": {"r²SCAN+rVV10": 8.9, "HSE06-D3(BJ)": 8.8, "rev-vdW-DF2": 9.4, "RPBE": 9.8, "ωB97M-V": 9.2}, "spread_in_decades": 0.6}, {"celsius": 300, "log10_per_second": {"r²SCAN+rVV10": 9.5, "HSE06-D3(BJ)": 9.4, "rev-vdW-DF2": 9.9, "RPBE": 10.2, "ωB97M-V": 9.7}, "spread_in_decades": 0.5}, {"celsius": 400, "log10_per_second": {"r²SCAN+rVV10": 9.9, "HSE06-D3(BJ)": 9.9, "rev-vdW-DF2": 10.3, "RPBE": 10.5, "ωB97M-V": 10.1}, "spread_in_decades": 0.4}]}]}, "notes": ["Where two minima follow each other on the path, the saddle between them wasn't located. They can differ in conformation or in bonding.", "A separate search over sites and conformers found no product of this equation alone that lies more than 0.05 eV below this path's.", "The first search's path had its top at -0.22 eV from the reactants apart in r²SCAN+rVV10, and a saddle at which none of the step's bonds was clearly changing. So the search was repeated from another seed. That gave a path whose saddles and end reach +0.12 eV, and whose last energy, with any further reactions, is +0.19 eV. It was less sound or not clearly better, so this record gives the first. The first's last energy is +0.20 eV."], "states": {"about": "All of these are r²SCAN+rVV10's, unless a key names another method. An atom's number is its place in the cell, and a bonded neighbour is any atom within about 1.3 times the sum of the covalent radii, which at a saddle can be a mere contact. Energies count from the surface before the step, with any arriving gas far away. An imaginary wavenumber is from DFT's curvature along a direction that the optimiser's model gave, so its size is a lower limit. Stiff vibrations are the harmonic ones above 1300 cm⁻¹, of the atoms around the reacting bonds alone. A slab's gap and edges are those of the whole thin slab at its k-points, surface states and underside included, so they aren't the material's own. Where a molecule has no bound empty level, its LUMO is a state of its box. The dipole is the whole cell's, and is positive where its positive end is on top.", "in_order": [{"state": "the surface before the step", "is": "a minimum", "lengths_Å": {"Al154–Br156": 2.48}, "stiff_vibrations_per_cm": [3557, 3623], "bonded_neighbours_Å": {"Al154": "O128 1.73, O116 1.91, O124 1.95, Br155 2.46, Br156 2.48", "Br156": "Al154 2.48"}, "bader_charges_e": {"Al154": 2.52, "Br156": -0.79}, "gap_eV": {"r²SCAN+rVV10": 4.78, "HSE06-D3(BJ)": 5.32}, "band_edges_from_the_vacuum_eV": {"r²SCAN+rVV10": {"highest_filled": -6.42, "lowest_empty": -1.64}, "HSE06-D3(BJ)": {"highest_filled": -6.92, "lowest_empty": -1.6}}, "dipole_e_Å": -0.31}, {"state": "the arriving gas", "is": "a molecule of H₂O", "lengths_Å": {"O157–H158": 0.96}, "stiff_vibrations_per_cm": [1642, 3811, 3913], "bonded_neighbours_Å": {"O157": "H158 0.96, H159 0.96", "H158": "O157 0.96"}, "bader_charges_e": {"O157": -1.13, "H158": 0.57}, "homo_lumo_gap_eV": {"r²SCAN+rVV10": 7.22, "HSE06-D3(BJ)": 7.97}}, {"state": "the adsorbed complex", "is": "a minimum off the path, the lowest that was found with the gas whole, which may lie at another site", "energy_eV": -0.79, "lengths_Å": {"O157–H158": 0.97, "O157–Al154": 2.05, "H159–O131": 1.65}, "stiff_vibrations_per_cm": [1575, 3089, 3560, 3701, 3749], "bonded_neighbours_Å": {"O131": "H153 0.98, Al112 1.84, Al103 1.97", "Al154": "O128 1.76, O124 1.96, O116 2.00, O157 2.05, Br155 2.51, Br156 2.57", "O157": "H158 0.97, H159 1.00, Al154 2.05", "H158": "O157 0.97", "H159": "O157 1.00"}, "bader_charges_e": {"O131": -1.49, "Al154": 2.55, "O157": -1.32, "H158": 0.62, "H159": 0.64, "sum over the atoms from the gas": -0.06}, "gap_eV": {"r²SCAN+rVV10": 4.68, "HSE06-D3(BJ)": 5.2}, "dipole_e_Å": -0.25}, {"state": "the path's start", "is": "a minimum", "energy_eV": -0.56, "lengths_Å": {"H158–Br156": 2.47, "Al154–O157": 2.07, "O157–H158": 0.97, "Al154–Br156": 2.61}}, {"state": "saddle 1", "is": "a saddle", "energy_eV": -0.52, "lengths_Å": {"H158–Br156": 2.12, "Al154–O157": 1.99, "O157–H158": 1.0, "Al154–Br156": 3.1}, "angles_deg": {"O157–H158–Br156": 142, "Al154–Br156–H158": 50, "H158–O157–Al154": 99, "Br156–Al154–O157": 68}, "imaginary_wavenumber_per_cm": 28, "stiff_vibrations_per_cm": [1643, 3076, 3471, 3556, 3745], "bonded_neighbours_Å": {"Al154": "O128 1.74, O124 1.87, O116 1.91, O157 1.99, Br155 2.58", "Br156": "none", "O157": "H159 0.98, H158 1.00, Al154 1.99", "H158": "O157 1.00"}, "bader_charges_e": {"Al154": 2.56, "Br156": -0.74, "O157": -1.31, "H158": 0.6}, "gap_eV": {"r²SCAN+rVV10": 4.84, "HSE06-D3(BJ)": 5.37}, "dipole_e_Å": -0.26}, {"state": "intermediate 1", "is": "a minimum", "energy_eV": -0.53, "lengths_Å": {"H158–Br156": 1.97, "Al154–O157": 1.9, "O157–H158": 1.04, "Al154–Br156": 3.67}}, {"state": "intermediate 2", "is": "a minimum", "energy_eV": -0.84, "lengths_Å": {"H158–Br156": 2.04, "Al154–O157": 1.92, "O157–H158": 1.02, "Al154–Br156": 4.67}, "stiff_vibrations_per_cm": [1595, 2721, 3648, 3653, 3741], "bonded_neighbours_Å": {"Al154": "O128 1.72, O116 1.85, O157 1.92, O124 1.94, Br155 2.49", "Br156": "none", "O157": "H159 0.97, H158 1.02, Al154 1.92", "H158": "O157 1.02"}, "bader_charges_e": {"Al154": 2.57, "Br156": -0.74, "O157": -1.34, "H158": 0.61}, "gap_eV": {"r²SCAN+rVV10": 4.66, "HSE06-D3(BJ)": 5.2}, "dipole_e_Å": -0.32}, {"state": "saddle 2", "is": "a saddle", "energy_eV": -0.22, "lengths_Å": {"H158–Br156": 1.43, "Al154–O157": 1.81, "O157–H158": 2.39, "Al154–Br156": 5.37}, "angles_deg": {"O157–H158–Br156": 147, "Al154–Br156–H158": 12, "H158–O157–Al154": 142, "Br156–Al154–O157": 17}, "imaginary_wavenumber_per_cm": 256, "stiff_vibrations_per_cm": [2480, 3626, 3674, 3869], "bonded_neighbours_Å": {"Al154": "O128 1.73, O157 1.81, O116 1.93, O124 1.96, Br155 2.48", "Br156": "H158 1.43", "O157": "H159 0.96, Al154 1.81", "H158": "Br156 1.43"}, "bader_charges_e": {"Al154": 2.56, "Br156": -0.21, "O157": -1.42, "H158": 0.2}, "gap_eV": {"r²SCAN+rVV10": 5.31, "HSE06-D3(BJ)": 5.9}, "dipole_e_Å": -0.06}, {"state": "the path's end", "is": "a minimum", "energy_eV": -0.52, "lengths_Å": {"H158–Br156": 1.86, "Al154–O157": 1.78, "O157–H158": 3.22, "Al154–Br156": 5.48}, "stiff_vibrations_per_cm": [1796, 3524, 3656, 3895], "bonded_neighbours_Å": {"Al154": "O128 1.73, O157 1.78, O124 1.95, O116 2.00, Br155 2.46", "Br156": "H158 1.86", "O157": "H159 0.96, Al154 1.78", "H158": "O130 1.09, Br156 1.86"}, "bader_charges_e": {"Al154": 2.56, "Br156": -0.7, "O157": -1.43, "H158": 0.56}, "gap_eV": {"r²SCAN+rVV10": 4.59, "HSE06-D3(BJ)": 5.11}, "dipole_e_Å": -0.64, "other_bonds_since_the_reactants": "O130–H158 formed"}, {"state": "the surface after the step", "is": "a minimum", "lengths_Å": {"Al154–O157": 1.78}, "stiff_vibrations_per_cm": [3596, 3665, 3889], "bonded_neighbours_Å": {"Al154": "O128 1.73, O157 1.78, O124 1.95, O116 1.95, Br155 2.52", "O157": "H159 0.96, Al154 1.78"}, "bader_charges_e": {"Al154": 2.56, "O157": -1.43}, "gap_eV": {"r²SCAN+rVV10": 5.23, "HSE06-D3(BJ)": 5.81}, "band_edges_from_the_vacuum_eV": {"r²SCAN+rVV10": {"highest_filled": -6.46, "lowest_empty": -1.22}, "HSE06-D3(BJ)": {"highest_filled": -7.01, "lowest_empty": -1.2}}, "dipole_e_Å": 0.03}, {"state": "the leaving gas", "is": "a molecule of HBr", "lengths_Å": {"H158–Br156": 1.42}, "stiff_vibrations_per_cm": [2637], "bonded_neighbours_Å": {"Br156": "H158 1.42", "H158": "Br156 1.42"}, "bader_charges_e": {"Br156": -0.13, "H158": 0.13}, "homo_lumo_gap_eV": {"r²SCAN+rVV10": 6.8, "HSE06-D3(BJ)": 7.32}}]}, "structures": {"about": "Positions in Å of the reacting groups and the atoms that hold them, with the vacuum along +z. The slab is periodic in its plane, so two bonded atoms may be printed a cell apart. The minima and saddles are r²SCAN+rVV10's.", "the path's start": "O116 5.99 5.20 12.77; O124 4.15 7.29 12.75; O128 3.24 4.70 12.61; O130 7.64 3.14 12.58; Al154 4.32 5.60 13.64; Br155 2.44 6.29 15.43; Br156 5.03 3.77 15.38; O157 5.36 6.74 15.03; H158 5.90 6.08 15.50; H159 4.60 6.88 15.65", "saddle 1": "O116 5.98 5.18 12.77; O124 4.14 7.32 12.76; O128 3.25 4.70 12.59; O130 7.64 3.14 12.56; Al154 4.32 5.65 13.58; Br155 2.50 5.95 15.40; Br156 5.60 3.56 15.49; O157 5.39 6.50 15.03; H158 5.79 5.68 15.43; H159 4.70 6.74 15.68", "saddle 2": "O116 6.01 5.21 12.65; O124 4.21 7.27 12.72; O128 3.19 4.66 12.59; O130 7.63 3.15 12.59; Al154 4.34 5.50 13.57; Br155 3.12 6.57 15.45; Br156 7.78 2.03 15.80; O157 5.15 4.37 14.73; H158 7.02 2.90 14.94; H159 4.80 4.36 15.62", "the path's end": "O116 6.01 5.19 12.63; O124 4.21 7.28 12.72; O128 3.18 4.66 12.58; O130 7.75 3.15 12.63; Al154 4.29 5.54 13.58; Br155 3.02 6.59 15.41; Br156 8.16 2.08 15.32; O157 5.13 4.44 14.70; H158 7.73 2.84 13.68; H159 4.91 4.42 15.63"}, "notes_on_the_results": {"doubts": ["By the path's end, O130–H158 formed, and Br156–H158 parted too. The equation doesn't show that, and the energies include it.", "Another proposed path, which might be lower, came to nothing in DFT. The path has a hump, at which no saddle was found.", "At saddle 2 none of the step's own bonds is clearly forming or breaking: each is either well beyond a bond's length or little changed by the unstable mode, in which H158 moves most. So it's either a very loose saddle or that of another motion on the way, such as a group's turning. Values that rest on it are this path's, and a better path may lie lower."]}, "run_times": ["search for the lowest product with the learned potential PET-MAD and D3(BJ), 2 runs (158 to 159 atoms): 339 to 618 s each on 16 vCPUs (AMD EPYC, Intel Xeon).", "first guesses at the step's saddles with the learned potential PET-MAD and D3(BJ), 3 runs (158 to 159 atoms): 362 to 547 s each on 16 vCPUs (Intel Xeon).", "relaxations with a learned potential, and not DFT, 4 runs (156 to 159 atoms): 19 to 50 s each on one shared H100.", "checks of the proposed structures with the learned potential PET-MAD and D3(BJ), 4 runs (158 to 159 atoms): 36 to 535 s each on 8 vCPUs (AMD EPYC, Intel Xeon).", "r²SCAN+rVV10 relaxation in our DFT code, with the learned potential PET-MAD choosing the steps, 22 runs (154 to 159 atoms): 35 to 199 s each on 16 vCPUs (AMD EPYC, Intel Xeon).", "r²SCAN+rVV10 single point in our DFT code, with a search for lower electronic states, 30 runs (154 to 159 atoms): 43 to 270 s each on 16 vCPUs (AMD EPYC, AMD EPYC 9755, Intel Xeon).", "r²SCAN+rVV10 relaxation of a molecule in our DFT code, with the learned potential PET-MAD choosing the steps, 4 runs (2 to 4 atoms): 11 to 23 s each on 8 vCPUs (AMD EPYC, Intel Xeon).", "r²SCAN+rVV10 single point of a molecule in our DFT code, with a search for lower electronic states, 4 runs (2 to 4 atoms): 15 to 36 s each on 8 vCPUs (AMD EPYC, Intel Xeon).", "relaxations with the learned potential PET-MAD and D3(BJ), 2 runs (156 to 157 atoms): 166 to 292 s each on 16 vCPUs (AMD EPYC).", "search for the step's paths with the learned potential PET-MAD and D3(BJ), 2 runs (159 atoms): 7,903 to 10,407 s each on 16 vCPUs (Intel Xeon).", "searches for saddles and their ends with a learned potential, and not DFT, 6 runs (159 atoms): 24 to 621 s each on one shared H100.", "turning groups about their bonds, with no energies, 2 runs: 1 to 2 s each on 4 vCPUs (AMD EPYC, Intel Xeon).", "r²SCAN+rVV10 search for saddles and their ends in our DFT code, with the learned potential PET-MAD choosing the steps, 4 runs (159 atoms): 1,571 to 3,482 s each on 16 vCPUs (AMD EPYC, Intel Xeon).", "rev-vdW-DF2 single point of a molecule in our DFT code, with a search for lower electronic states, 3 runs (2 to 3 atoms): 11 to 33 s each on 8 vCPUs (AMD EPYC, Intel Xeon).", "RPBE single point of a molecule in our DFT code, with a search for lower electronic states, 3 runs (2 to 3 atoms): 6 to 15 s each on 8 vCPUs (AMD EPYC, AMD EPYC 9755, Intel Xeon).", "HSE06-D3(BJ) single point of a molecule in our DFT code, with a search for lower electronic states, 3 runs (2 to 3 atoms): 9 to 36 s each on 8 vCPUs (AMD EPYC, Intel Xeon).", "ωB97M-V single point of a molecule in our DFT code, with a search for lower electronic states, 3 runs (2 to 3 atoms): 34 to 84 s each on 8 vCPUs (AMD EPYC, Intel Xeon).", "rev-vdW-DF2 single point in our DFT code, with a search for lower electronic states (156 atoms): 83 s on 16 vCPUs (Intel Xeon).", "RPBE single point in our DFT code, with a search for lower electronic states (156 atoms): 35 s on 16 vCPUs (Intel Xeon).", "HSE06-D3(BJ) single point in our DFT code, with a search for lower electronic states (156 atoms): 22 s on one H100.", "ωB97M-V single point in our DFT code, with a search for lower electronic states (156 atoms): 30 s on one H100.", "rev-vdW-DF2 single points on 6 structures in our DFT code, with a search for lower electronic states (159 atoms): 322 s on 16 vCPUs (Intel Xeon).", "RPBE single points on 6 structures in our DFT code, with a search for lower electronic states (159 atoms): 154 s on 16 vCPUs (AMD EPYC).", "HSE06-D3(BJ) single points on 6 structures in our DFT code, with a search for lower electronic states (159 atoms): 2,089 s on 16 vCPUs (Intel Xeon).", "ωB97M-V single points on 6 structures in our DFT code, with a search for lower electronic states (159 atoms): 5,423 s on 16 vCPUs (Intel Xeon).", "r²SCAN+rVV10 force constants by finite differences in our DFT code, 9 runs (156 to 159 atoms): 374 to 897 s each on 16 vCPUs (AMD EPYC, Intel Xeon, Intel Xeon 6975P-C).", "r²SCAN+rVV10 force constants by finite differences in our DFT code, 3 runs (2 to 3 atoms): 35 to 71 s each on 8 vCPUs (AMD EPYC, Intel Xeon).", "rev-vdW-DF2 single points on 2 structures in our DFT code, with a search for lower electronic states (159 atoms): 110 s on 16 vCPUs (Intel Xeon).", "RPBE single points on 2 structures in our DFT code, with a search for lower electronic states (159 atoms): 95 s on 16 vCPUs (AMD EPYC 9755).", "HSE06-D3(BJ) single points on 2 structures in our DFT code, with a search for lower electronic states (159 atoms): 30 s on one H100.", "ωB97M-V single points on 2 structures in our DFT code, with a search for lower electronic states (159 atoms): 59 s on one H100."]}